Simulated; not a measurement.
{"title": "ClF₃ breaking its Cl–F bond, on bare TaC(100)", "sort": "an etchant's dissociation", "process": "chemical etching, by neutral molecules or atoms in a vacuum, with no ions, light or solvent", "equation": "the surface + ClF₃(g) → Cl (on 1 Ta) + 3 F (each on 1 Ta)", "notation": "A star marks an atom that is bound to the rest of the solid, a dot a dangling bond, and (g) one molecule or atom in the gas.", "surface": "bare TaC(100).", "molecules": ["ClF₃, chlorine trifluoride"], "series": [{"series": "A molecule breaks one of its bonds on a bare surface (the surface: bare TaC(100))", "what_changes": "the etchant", "here": "ClF₃"}, {"series": "A molecule breaks one of its bonds on a bare surface (the etchant: ClF₃)", "what_changes": "the surface and its site", "here": "bare TaC(100)"}], "method": {"slab": "The slab was cut from the bulk crystal, with 4 atomic layers. The lowest 2 are held at the bulk's places. For this record DFT relaxed all but the 52 held atoms of the slab's 104 (Ta₅₂C₅₂), in a periodic cell of 11.35 by 11.35 Å at 90° (1.29 nm²) that is 25 Å high.", "dft": "Plane-wave PAW DFT, with a cutoff of 570 eV (around which the plane waves fade out), a 4×4 mesh of k-points shifted from Γ by 0.5 and 0.5 of a step, Gaussian smearing of 0.2 eV and a dipole correction. Each gas is one molecule in a box, at the same cutoff. Structures were converged on r²SCAN+rVV10's own forces, to 0.03 eV/Å unless a doubt says otherwise, by our optimiser, in which a learned potential only chooses the next point. Each energy is then a single point with a search for lower electronic states, magnetic ones included. The values in rev-vdW-DF2 and RPBE are such single points on r²SCAN+rVV10's structures, and not those methods' own minima or saddles. RPBE has no dispersion term, so can put a state that dispersion binds, as it does a large adsorbed molecule, far too high.", "search": "Paths were searched with the potential PET-MAD (PET-MAD-S 1.6, learned from r²SCAN without spin), with D3(BJ) added. From 6 choices of reacting atoms it relaxed 80 poses with the bonds half made, tried to climb from 3 of them to saddles, and drove the bonds from 10 other starts, and found 10 paths, repeats included. The choices were of these sorts: with only F drawn to Ta; with F drawn to Ta and Cl to C; with F drawn to Ta and Cl to Ta. One of the lowest paths was then tried in DFT. A lower path, or another reaction altogether, may exist. Any barrier between the gas and the path's start wasn't searched for in DFT. Beside those counts, a second search from 21 new starts, with another learned potential, offered DFT no further path. The lowest product was sought from poses of the whole gas, and then by 808 relaxations in another learned potential, with the fragments set down at random sites or as in like cases' products. DFT relaxed none of the forms that those searches gave.", "zero_point_terms": "They are harmonic, from the vibrations of 10 atoms at and around the reacting bonds, with all the others held.", "warnings": "The optimiser's points go through the program's interface for dynamics, which can warn of a trajectory's energy whenever the search jumps to an unrelated structure. A real change of electronic state at a given structure shows against its single point, and is then listed as a doubt."}, "known_errors": ["This sort of step hasn't been checked against measurements. Where 17 saddles from the same search were set against experiments, mostly for small molecules on silicon and metals, r²SCAN+rVV10's energy from the gas was off by 0.38 eV on average (70% of their mean size), and too low in 16. In a related check of 14 measured bonds of H, O, Cl and I atoms to metals, r²SCAN+rVV10 overbound by a mean 12% (28% in the four with a halogen), where RPBE erred by 5%.", "In a random 44 steps with a whole barrier, a harder search from another seed moved that by a mean 0.04 eV (3%), and lowered no highest saddle by over 0.05 eV, but in two it found only a barrier 0.3 or 0.5 eV (5 or 48%) higher. Of eight with a partial or stray path, it lowered one by 1.05 eV (75% of those barriers' mean). Of 11 with no barrier, it gave a saddle in one. ", "Energies are electronic ones, extrapolated to no smearing, with no zero-point, thermal or entropy terms and no spin–orbit coupling. They hold for this slab and coverage, and the slab's size wasn't varied for this case."], "doubts": ["Some of these results are doubtful; see the notes after them."], "reacting_bonds": {"mechanism_searched": "One Cl–F bond parts. The halves were drawn towards open atoms of the surface, but are free to end anywhere, or to part further.", "site_and_mechanism": "with only F drawn to Ta", "bonds_to_break": ["F106–Cl105"], "pairs_that_the_search_drew_together": ["Ta79–F106"]}, "outcome": "No barrier was found along this path. DFT followed it downhill to the reacted state. It starts 0.74 eV below the reactants apart, with the gas's nearest atom 3.4 Å from one of the surface's. A separate search gave no usable product with just one of the gas's bonds parted.", "values": [{"quantity": "barrier from the path's start to its end", "definition": "No saddle was found, in r²SCAN+rVV10. The other methods didn't test that.", "eV": {"r²SCAN+rVV10": 0.0}}, {"quantity": "reaction energy", "definition": "The energy of the path's end less that of the reactants apart. It's negative where the step releases energy. The product is the minimum in which this path ends, and may not be the lowest.", "eV": {"r²SCAN+rVV10": -13.75, "rev-vdW-DF2": -12.6, "RPBE": -11.93}, "agreement": "The slab's 2 methods with dispersion agree on the sign, and span 1.15 eV, or 8% of r²SCAN+rVV10's value. RPBE, without dispersion, has the same sign as r²SCAN+rVV10.", "zero_point_term_to_add_eV": {"r²SCAN+rVV10": 0.04}}], "notes": ["A separate search over sites and conformers found no product of this equation alone that lies more than 0.05 eV below this path's."], "states": {"about": "All of these are r²SCAN+rVV10's, unless a key names another method. An atom's number is its place in the cell, and a bonded neighbour is any atom within about 1.3 times the sum of the covalent radii, which at a saddle can be a mere contact. Energies count from the surface before the step, with any arriving gas far away. Where a molecule has no bound empty level, its LUMO is a state of its box. A d band's centre is taken from 10 eV below the Fermi level to 5 eV above. The dipole is the whole cell's, and is positive where its positive end is on top.", "in_order": [{"state": "the surface before the step", "is": "a minimum", "bonded_neighbours_Å": {"Ta79": "C66 2.07, C104 2.23, C101 2.23, C92 2.23, C102 2.23"}, "bader_charges_e": {"Ta79": 1.97}, "work_function_eV": 3.61, "d_band_centres_from_the_fermi_level_eV": {"Ta79": 0.15}, "dipole_e_Å": -0.22}, {"state": "the arriving gas", "is": "a molecule of ClF₃", "lengths_Å": {"F106–Cl105": 1.71}, "bonded_neighbours_Å": {"Cl105": "F107 1.61, F106 1.71, F108 1.71", "F106": "Cl105 1.71"}, "bader_charges_e": {"Cl105": 1.31, "F106": -0.47}, "homo_lumo_gap_eV": {"r²SCAN+rVV10": 3.45}}, {"state": "the path's start", "is": "no minimum, but the point from which DFT's free relaxation began, as the potential's search placed it", "energy_eV": -0.74, "lengths_Å": {"F106–Cl105": 1.88, "Ta79–F106": 3.44}}, {"state": "the path's end", "is": "a minimum", "energy_eV": -13.75, "lengths_Å": {"F106–Cl105": 3.25, "Ta79–F106": 1.88}, "bonded_neighbours_Å": {"Ta79": "F106 1.88, C92 2.22, C102 2.24, C104 2.25, C101 2.26, C66 2.33", "Cl105": "Ta91 2.34", "F106": "Ta79 1.88"}, "bader_charges_e": {"Ta79": 2.36, "Cl105": -0.58, "F106": -0.67, "sum over the atoms from the gas": -2.59}, "work_function_eV": 4.99, "dipole_e_Å": -1.21, "other_bonds_since_the_reactants": "Ta89–F107, Ta90–F108 and Ta91–Cl105 formed, and Cl105–F107 and Cl105–F108 parted"}]}, "structures": {"about": "Positions in Å of the reacting groups and the atoms that hold them, with the vacuum along +z. The minima and saddles are r²SCAN+rVV10's. The slab is periodic in its plane, so two bonded atoms may be printed a cell apart.", "the path's start": "C66 9.60 8.73 10.49; Ta79 9.60 8.73 12.60; Ta89 6.98 10.48 12.56; Ta90 6.11 3.49 12.55; Ta91 7.86 6.11 12.55; C92 11.79 9.17 12.72; C101 7.42 8.30 12.71; C102 9.17 10.92 12.70; C104 10.04 6.55 12.71; Cl105 8.79 8.74 17.83; F106 9.30 8.84 16.02; F107 9.06 10.66 18.08; F108 8.32 8.61 19.48", "the path's end": "C66 9.61 8.73 10.50; Ta79 9.63 8.74 12.83; Ta89 6.98 10.48 12.83; Ta90 6.10 3.48 12.83; Ta91 7.86 6.11 12.79; C92 11.81 9.17 12.67; C101 7.42 8.30 12.66; C102 9.18 10.93 12.67; C104 10.06 6.54 12.66; Cl105 7.87 6.11 15.14; F106 9.68 8.77 14.71; F107 6.97 10.49 14.71; F108 6.08 3.44 14.71"}, "notes_on_the_results": {"doubts": ["By the path's end, Cl105–F107 and Cl105–F108 parted too. The search didn't ask for that, and the energies include it.", "The program warned of the electronic state or energy of the path's start (density in vacuum)."]}, "run_times": ["search for the step's paths with the learned potential PET-MAD and D3(BJ) (108 atoms): 1,004 s on 16 vCPUs (AMD EPYC).", "starts for a second search with the learned potential PET-MAD and D3(BJ) (108 atoms): 499 s on 8 vCPUs (AMD EPYC).", "searches for saddles and their ends with a learned potential, and not DFT (108 atoms): 13 s on one shared H100.", "r²SCAN+rVV10 relaxation, with the learned potential PET-MAD choosing the steps (104 atoms): 489 s on 32 vCPUs (Intel Xeon).", "r²SCAN+rVV10 single point, with a search for lower electronic states, 4 runs (104 to 108 atoms): 1,109 to 5,725 s each on 32 vCPUs (AMD EPYC, AMD EPYC 9755, Intel Xeon).", "r²SCAN+rVV10 relaxation of a molecule in the DFT code, with the learned potential PET-MAD choosing the steps (4 atoms): 16 s on 8 vCPUs (AMD EPYC).", "r²SCAN+rVV10 single point of a molecule in the DFT code, with a search for lower electronic states (4 atoms): 16 s on 8 vCPUs (AMD EPYC).", "r²SCAN+rVV10 search for saddles and their ends in the DFT code, with the learned potential PET-MAD choosing the steps, 2 runs (108 atoms): 9,989 to 13,188 s each on 32 vCPUs (AMD EPYC, Intel Xeon).", "a run of the DFT code that needed more memory, 2 runs (108 atoms): 619 to 1,660 s each on 32 vCPUs (AMD EPYC, Intel Xeon).", "a run of the DFT code that needed more memory (108 atoms): 7,736 s on 60 vCPUs (AMD EPYC).", "r²SCAN+rVV10 single point, with a search for lower electronic states (108 atoms): 882 s on 60 vCPUs (AMD EPYC).", "search for the lowest product with the learned potential PET-MAD and D3(BJ) (108 atoms): 203 s on 16 vCPUs (AMD EPYC).", "first guesses at the step's saddles with the learned potential PET-MAD and D3(BJ) (108 atoms): 278 s on 16 vCPUs (AMD EPYC).", "relaxations with a learned potential, and not DFT (108 atoms): 83 s on one shared H100.", "rev-vdW-DF2 single point of a molecule in the DFT code, with a search for lower electronic states (4 atoms): 15 s on 8 vCPUs (AMD EPYC).", "RPBE single point of a molecule in the DFT code, with a search for lower electronic states (4 atoms): 6 s on 8 vCPUs (AMD EPYC).", "rev-vdW-DF2 single point, with a search for lower electronic states, 2 runs (104 to 108 atoms): 739 to 994 s each on 32 vCPUs (AMD EPYC, Intel Xeon).", "RPBE single point, with a search for lower electronic states, 2 runs (104 to 108 atoms): 731 to 1,783 s each on 32 vCPUs (Intel Xeon).", "r²SCAN+rVV10 force constants by finite differences in the DFT code, 2 runs (104 to 108 atoms): 3,562 to 5,954 s each on 32 vCPUs (Intel Xeon).", "r²SCAN+rVV10 force constants by finite differences in the DFT code (4 atoms): 137 s on 8 vCPUs (Intel Xeon)."]}